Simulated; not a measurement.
{"subject": "A step of wet etching: the Ge–Ge bond of GeH₂(OH)–GeH₃, attacked in water by H₂SO₅, as an oxidant, with 3 further water molecules", "context": "The cluster is a free molecule that stands for one site of germanium, with no lattice to hold it. The etchant is met in sulfuric acid with H₂O₂. Clusters and etchants are crossed systematically, so this needn't be a workable etch, and one step's rate isn't a film's etch rate.", "cluster_smiles": "[OH][GeH2:1][GeH3:2]", "etchant_smiles": "[OH:3][O:4]S(O)(=O)=O", "numbered_atoms": "1 is the centre, 2 leaves it, and 3 or an atom like it attacks, and parts from 4. Protons on N, O, S and halogens are free to move, so the names are of the starting forms.", "total_charge": 0, "method": {"search": "A learned potential (OrbMol-v2), with a correction for the solvent that we fitted to DFT, searched at random for the complexes, intermediates and saddles, with protons passing directly or by way of the other molecules. It kept only paths on which the named etchant breaks the named bond, though a water may bind the centre too, and which leave the cluster's other bonds whole. So an attack by another of the molecules, on another bond or on a capping group may be faster. Most of that search ran on a quicker network that we taught to copy the potential, which then refined the lowest. All structures are closed shells, so no path by way of radicals, or of the solid's own electrons and holes, was searched.", "structures_and_vibrations": "B3LYP-D4 in PySCF, in a C-PCM continuum of water with SMD's radii (but at least 2 Å for metals), then converged the lowest candidates, followed each saddle downhill to both its ends by relaxations in short steps, and gave the vibrations, by differences of its forces. Its basis is def2-SVP on H to F, and def2-TZVP on heavier atoms without the main groups' f functions, with diffuse functions on N, chalcogens and halogens. Every structure, vibration and energy here is from DFT or beyond. ", "energies": "Final energies are single points by PySCF, in the def2-TZVPD basis with density fitting, in SMD's continuum of water at 25 °C, with SMD18's radii for Br and I and at least 2 Å for each metal. Elements past Kr have def2's scalar-relativistic core potentials, and there is no other relativity, no spin–orbit coupling and no counterpoise correction. The second continuum is C-PCM, with 1.2 times the van der Waals radii (1.32 Å for H, and at least 2.4 Å for metals) and no surface tensions. The values in a vacuum are on the same structures. There most ions with two or more negative charges don't bind their last electrons, which only the basis holds in. CCSD(T) is a composite estimate of its basis limit in a vacuum, with ωB97M-V's solvation energy added: Hartree–Fock in quadruple zeta, MP2's correlation extrapolated from triple and quadruple zeta (both by PySCF), and Psi4's DLPNO-CCSD(T) less its local MP2 in triple zeta, with its normal cut-offs, but for a tight one on pairs and looser ones on triples. The bases are jun-cc-pV(n+d)Z for H, B to F and Al to Cl, cc-pwCVnZ for the d block, and aug-cc-pwCVnZ less its highest diffuse shell for the heavier p block, with core potentials from Cu on. The d block's outer cores and the heavier p block's d shells are correlated, and other cores are frozen. On 14 small reactions of ours, the local approximation was 0.014 eV (0.6% of their mean size) from canonical CCSD(T) on average, and at most 0.04 eV (3%), and bound every complex a little too weakly.", "charges_and_bond_orders": "Charges, Wiberg's bond orders (both in intrinsic atomic orbitals) and frontier levels are ωB97M-V's in SMD. Atoms are numbered by their lines in that point's own structure, and angles are in degrees.", "free_energies": "A free energy adds to each method's energy the zero-point and thermal terms of a rigid rotor and harmonic oscillator, with Grimme's free-rotor entropy for soft modes, at 1 mol/L. Each state is the lowest arrangement that was found for it, with no symmetry number or entropy of conformers, so values are for one bond. Changes of conformer and of hydrogen bonds, the moves of protons away from an intermediate's centre or within the reactants' and products' complexes, and a metal's uptake of water are all taken to be fast.", "barriers_and_rates": "The barrier is the largest rise in free energy along the path, from the separate reactants, their complex, or any intermediate that is reached before that rise's top. B3LYP-D4, with estimated thermal terms, judges which minima off the path are so reached. But where such a minimum seemed deep enough to raise the barrier, and its way in lay within about 30 kJ/mol of that top, ωB97M-V at 25 °C settles it for all methods. Every method's barrier is along the path that is lowest by ωB97M-V, which needn't be its own lowest. Rates are Eyring's, with no tunnelling or recrossing. The continuum is that of pure water at 25 °C at every temperature, which is a rough stand-in for a hot or concentrated bath, and its own entropy is counted in the energy. Bringing molecules together costs a gas's entropy here, so a barrier from the separate reactants probably grows too fast with temperature, by roughly 15 kJ/mol in 100 K, and these rates give no reliable activation energy."}, "known_errors": "These calculations missed their check against measurements, in every method. On 31 measured rates of molecules in water, ωB97M-V's barriers are 13 kJ/mol (17%) off on average, which is over a hundredfold in rate. It orders 49 of 53 clearly different pairs of molecules' rates rightly, but its differences are about as far off as the measured ones are large. Against 19 etch rates of Si, Ge and their compounds, each taken as one site's barrier, it's 27 kJ/mol (30%) off, and orders only 16 of 21 clear pairs rightly, so it doesn't predict selectivities. Its 22 activation energies are 30 kJ/mol (51%) too low on average. No molecule tested an oxidation, fluoride's attack on Si, or any bond of Si or Ge but Si–O, and nothing tested HfO₂, ZrO₂, a low-k film or any III–V compound but AlN. For bonds of Ge, ωB97M-V rightly makes SiGe slower than Si in TMAH, but with a barrier 40 kJ/mol (46%) too high. That of Ge in H₂O₂ is 57 (83%) too high, which wrongly makes it slower than Si there, though it really etches far faster. In our oxidations by peroxides, ωB97M-V is on average 14 kJ/mol (about 12% of the barrier) above CCSD(T) at 100 highest saddles whose O–O is over 1.7 Å, by up to 49, but on average level with it at 292 shorter ones. So a barrier with a long O–O is probably too high, and its choice between two mechanisms with unlike O–O lengths is unreliable. The products' complex is the lowest oxidised form that was found, which may lie further steps beyond the last saddle. In our own tests, three new searches in place of the one, with an earlier and less thorough way of following them up, moved 102 barriers by 4 kJ/mol (6%) on average, 13 of them by over 10, and by at most 26. Converging and vibrating the structures again in a triple-zeta basis on every atom moved 21 smaller cases' barriers by 1.2 kJ/mol (1.4%) on average, and by at most 4. The forces leave out the grid's response. Adding it, on a finer grid, moved 34 structures' free energies by 0.3 kJ/mol on average (0.4% of a typical barrier), and by at most 3.", "separate_reactants": {"about": "The zero of every level is the cluster alone at 1 mol/L, and the etchant together with its waters at 1 mol/L, each in the continuum. That leaves out the coming together of HSO₅⁻ and H₃O⁺ from a dilute bath, whose free energy is +20 kJ/mol by ωB97M-V at 1 mol/L, from three waters round each.", "cluster": {"centre": "Ge2", "centre's_charge": 0.71, "centre's_neighbours": [{"atoms": "Ge2–Ge3", "group": "GeH₃, which leaves", "length_ang": 2.438, "bond_order": 0.96, "charge": 0.25}, {"atoms": "Ge2–O1", "group": "OH", "length_ang": 1.837, "bond_order": 0.73, "charge": -0.9, "hydrogen_bonds_accepted": 0, "angle_from_the_leaving_atom": 110}, {"atoms": "Ge2–H5", "group": "H", "length_ang": 1.545, "bond_order": 0.93, "charge": -0.11, "angle_from_the_leaving_atom": 113}, {"atoms": "Ge2–H6", "group": "H", "length_ang": 1.539, "bond_order": 0.95, "charge": -0.1, "angle_from_the_leaving_atom": 114}], "highest_filled_eV": -9.608, "lowest_empty_eV": 1.107}, "etchant_with_its_waters": {"molecules": "HSO₅⁻ + H₃O⁺ + 2 H₂O", "highest_filled_eV": -10.793}}, "mechanism": "oxidation in several steps", "lowest_path_found": [{"point": "the reactants' complex", "molecules": "HSO₅⁻ + Ge₂H₇O⁺ + 3 H₂O", "free_energy_at_25_C_kJ_per_mol": {"ωB97M-V": 1.1, "PBE0-D3(BJ)": 0.5, "r²SCAN-D4": 1.9, "LC-ωPBE-D3(BJ)": 1.2, "ωB97M-V in C-PCM": 3.1}, "energy_without_thermal_terms_by_ωB97M-V_kJ_per_mol": -49.2, "centre": "Ge2", "centre's_charge": 0.68, "centre's_neighbours": [{"atoms": "Ge2–Ge3", "group": "GeH₃, which leaves", "length_ang": 2.435, "bond_order": 0.98, "charge": 0.3}, {"atoms": "Ge2–O1", "group": "OH₂", "length_ang": 1.907, "bond_order": 0.6, "charge": -0.7, "hydrogen_bonds_accepted": 0, "angle_from_the_leaving_atom": 106}, {"atoms": "Ge2–H14", "group": "H", "length_ang": 1.537, "bond_order": 0.95, "charge": -0.08, "angle_from_the_leaving_atom": 116}, {"atoms": "Ge2–H15", "group": "H", "length_ang": 1.534, "bond_order": 0.95, "charge": -0.08, "angle_from_the_leaving_atom": 117}]}, {"point": "saddle 1", "what": "Between the two ends of its descents, Ge2–O4 forms.", "unstable_mode_per_cm": "46i", "that_mode_mostly_changes": ["Ge2–O4"], "free_energy_at_25_C_kJ_per_mol": {"ωB97M-V": 21.6, "PBE0-D3(BJ)": 28.0, "r²SCAN-D4": 29.7, "LC-ωPBE-D3(BJ)": 22.2, "ωB97M-V in C-PCM": 25.6}, "energy_without_thermal_terms_by_ωB97M-V_kJ_per_mol": -17.1, "centre": "Ge2", "centre's_charge": 0.66, "centre's_neighbours": [{"atoms": "Ge2–Ge3", "group": "GeH₃, which leaves", "length_ang": 2.435, "bond_order": 0.98, "charge": 0.31}, {"atoms": "Ge2–O1", "group": "OH₂", "length_ang": 1.929, "bond_order": 0.57, "charge": -0.68, "hydrogen_bonds_accepted": 0, "angle_from_the_leaving_atom": 103}, {"atoms": "Ge2–O4", "group": "OH(O)", "length_ang": 3.115, "bond_order": 0, "charge": -0.42, "hydrogen_bonds_accepted": 0, "angle_from_the_leaving_atom": 72}, {"atoms": "Ge2–H14", "group": "H", "length_ang": 1.532, "bond_order": 0.96, "charge": -0.07, "angle_from_the_leaving_atom": 119}, {"atoms": "Ge2–H15", "group": "H", "length_ang": 1.534, "bond_order": 0.95, "charge": -0.08, "angle_from_the_leaving_atom": 118}]}, {"point": "intermediate 1", "what": "an adduct", "molecules": "Ge₂H₈SO₆ + 3 H₂O", "free_energy_at_25_C_kJ_per_mol": {"ωB97M-V": 16.2, "PBE0-D3(BJ)": 19.8, "r²SCAN-D4": 19.4, "LC-ωPBE-D3(BJ)": 18.1, "ωB97M-V in C-PCM": 23.0}, "energy_without_thermal_terms_by_ωB97M-V_kJ_per_mol": -32.8, "centre": "Ge2", "centre's_charge": 0.65, "centre's_neighbours": [{"atoms": "Ge2–Ge3", "group": "GeH₃, which leaves", "length_ang": 2.435, "bond_order": 0.98, "charge": 0.3}, {"atoms": "Ge2–O1", "group": "OH₂", "length_ang": 2.089, "bond_order": 0.39, "charge": -0.69, "hydrogen_bonds_accepted": 0, "angle_from_the_leaving_atom": 96}, {"atoms": "Ge2–O4", "group": "OH(O)", "length_ang": 2.274, "bond_order": 0.25, "charge": -0.37, "hydrogen_bonds_accepted": 0, "angle_from_the_leaving_atom": 93}, {"atoms": "Ge2–H14", "group": "H", "length_ang": 1.527, "bond_order": 0.95, "charge": -0.07, "angle_from_the_leaving_atom": 121}, {"atoms": "Ge2–H15", "group": "H", "length_ang": 1.53, "bond_order": 0.95, "charge": -0.07, "angle_from_the_leaving_atom": 121}]}, {"point": "saddle 2", "what": "Between the two ends of its descents, H19 moves from O4 to O12.", "unstable_mode_per_cm": "364i", "that_mode_mostly_changes": ["O4–H19", "O12–H19"], "free_energy_at_25_C_kJ_per_mol": {"ωB97M-V": 19.8, "PBE0-D3(BJ)": 19.6, "r²SCAN-D4": 15.5, "LC-ωPBE-D3(BJ)": 19.8, "ωB97M-V in C-PCM": 22.8}, "energy_without_thermal_terms_by_ωB97M-V_kJ_per_mol": -21.5, "centre": "Ge2", "centre's_charge": 0.65, "centre's_neighbours": [{"atoms": "Ge2–Ge3", "group": "GeH₃, which leaves", "length_ang": 2.436, "bond_order": 0.97, "charge": 0.29}, {"atoms": "Ge2–O1", "group": "OH₂", "length_ang": 2.246, "bond_order": 0.28, "charge": -0.72, "hydrogen_bonds_accepted": 0, "angle_from_the_leaving_atom": 91}, {"atoms": "Ge2–O4", "group": "O(O)", "length_ang": 2.065, "bond_order": 0.4, "charge": -0.42, "hydrogen_bonds_accepted": 1, "angle_from_the_leaving_atom": 91}, {"atoms": "Ge2–H14", "group": "H", "length_ang": 1.528, "bond_order": 0.95, "charge": -0.08, "angle_from_the_leaving_atom": 122}, {"atoms": "Ge2–H15", "group": "H", "length_ang": 1.531, "bond_order": 0.95, "charge": -0.08, "angle_from_the_leaving_atom": 121}], "other_changing_bonds": [{"atoms": "O4–H19", "length_ang": 1.247, "bond_order": 0.38}, {"atoms": "O12–H19", "length_ang": 1.17, "bond_order": 0.46}]}, {"point": "intermediate 2", "what": "an adduct", "molecules": "Ge₂H₇SO₆⁻ + H₃O⁺ + 2 H₂O", "free_energy_at_25_C_kJ_per_mol": {"ωB97M-V": 10.3, "PBE0-D3(BJ)": 11.2, "r²SCAN-D4": 9.7, "LC-ωPBE-D3(BJ)": 10.5, "ωB97M-V in C-PCM": 12.3}, "energy_without_thermal_terms_by_ωB97M-V_kJ_per_mol": -33.2, "centre": "Ge2", "centre's_charge": 0.66, "centre's_neighbours": [{"atoms": "Ge2–Ge3", "group": "GeH₃, which leaves", "length_ang": 2.433, "bond_order": 0.97, "charge": 0.28}, {"atoms": "Ge2–O1", "group": "OH₂", "length_ang": 2.539, "bond_order": 0.15, "charge": -0.74, "hydrogen_bonds_accepted": 0, "angle_from_the_leaving_atom": 84}, {"atoms": "Ge2–O4", "group": "O(O)", "length_ang": 1.95, "bond_order": 0.52, "charge": -0.47, "hydrogen_bonds_accepted": 1, "angle_from_the_leaving_atom": 103}, {"atoms": "Ge2–H14", "group": "H", "length_ang": 1.533, "bond_order": 0.94, "charge": -0.08, "angle_from_the_leaving_atom": 119}, {"atoms": "Ge2–H15", "group": "H", "length_ang": 1.532, "bond_order": 0.95, "charge": -0.08, "angle_from_the_leaving_atom": 119}], "imaginary_modes_counted_as_real_per_cm": ["32i"]}, {"point": "saddle 3", "what": "Between the two ends of its descents, Ge2–O5 forms, Ge3–O4 forms, Ge2–Ge3 breaks, O4–O5 breaks and H25 moves from O12 to O10.", "unstable_mode_per_cm": "501i", "that_mode_mostly_changes": ["O4–O5", "Ge3–O4"], "free_energy_at_25_C_kJ_per_mol": {"ωB97M-V": 116.3, "PBE0-D3(BJ)": 94.2, "r²SCAN-D4": 59.1, "LC-ωPBE-D3(BJ)": 138.1, "ωB97M-V in C-PCM": 131.2}, "energy_without_thermal_terms_by_ωB97M-V_kJ_per_mol": 71.4, "centre": "Ge2", "centre's_charge": 0.81, "centre's_neighbours": [{"atoms": "Ge2–Ge3", "group": "GeH₃(O), which leaves", "length_ang": 2.579, "bond_order": 0.65, "charge": 0.36}, {"atoms": "Ge2–O1", "group": "OH₂", "length_ang": 2.166, "bond_order": 0.32, "charge": -0.7, "hydrogen_bonds_accepted": 0, "angle_from_the_leaving_atom": 89}, {"atoms": "Ge2–O4", "group": "O(Ge)(O)", "length_ang": 1.881, "bond_order": 0.62, "charge": -0.51, "hydrogen_bonds_accepted": 1, "angle_from_the_leaving_atom": 66}, {"atoms": "Ge2–O5", "group": "O(O)(S)", "length_ang": 3.163, "bond_order": 0.09, "charge": -0.72, "hydrogen_bonds_accepted": 0, "angle_from_the_leaving_atom": 95}, {"atoms": "Ge2–H14", "group": "H", "length_ang": 1.527, "bond_order": 0.94, "charge": -0.07, "angle_from_the_leaving_atom": 116}, {"atoms": "Ge2–H15", "group": "H", "length_ang": 1.529, "bond_order": 0.94, "charge": -0.08, "angle_from_the_leaving_atom": 124}], "other_changing_bonds": [{"atoms": "Ge3–O4", "length_ang": 2.503, "bond_order": 0.24}, {"atoms": "O4–O5", "length_ang": 1.779, "bond_order": 0.57}, {"atoms": "O10–H25", "length_ang": 1.401, "bond_order": 0.27}, {"atoms": "O12–H25", "length_ang": 1.077, "bond_order": 0.56}]}, {"point": "the products' complex", "molecules": "GeH₃SO₄⁻ + GeH₄O₂ + H₃O⁺ + 2 H₂O", "free_energy_at_25_C_kJ_per_mol": {"ωB97M-V": -382.2, "PBE0-D3(BJ)": -371.8, "r²SCAN-D4": -372.1, "LC-ωPBE-D3(BJ)": -385.6, "ωB97M-V in C-PCM": -380.1}, "energy_without_thermal_terms_by_ωB97M-V_kJ_per_mol": -441.5, "centre": "Ge2", "centre's_charge": 1.17, "centre's_neighbours": [{"atoms": "Ge2–Ge3", "group": "GeH₃(O), which leaves", "length_ang": 6.009, "bond_order": 0, "charge": 0.82}, {"atoms": "Ge2–O1", "group": "OH", "length_ang": 1.824, "bond_order": 0.72, "charge": -0.83, "hydrogen_bonds_accepted": 1}, {"atoms": "Ge2–O4", "group": "OH", "length_ang": 1.812, "bond_order": 0.75, "charge": -0.85, "hydrogen_bonds_accepted": 1}, {"atoms": "Ge2–H14", "group": "H", "length_ang": 1.53, "bond_order": 0.92, "charge": -0.1}, {"atoms": "Ge2–H15", "group": "H", "length_ang": 1.523, "bond_order": 0.94, "charge": -0.08}]}], "barrier": {"at_25_C_kJ_per_mol": {"ωB97M-V": 116.3, "PBE0-D3(BJ)": 94.2, "r²SCAN-D4": 59.1, "LC-ωPBE-D3(BJ)": 138.1, "ωB97M-V in C-PCM": 131.2}, "range_over_the_methods_kJ_per_mol": 79.0, "that_range_as_percent_of_ωB97M-V's_barrier": 68, "by_ωB97M-V_it_runs": "from the separate reactants to saddle 3", "its_parts_by_ωB97M-V_kJ_per_mol": {"energy_in_a_vacuum": 129.3, "the_continuum": -57.9, "zero_point_energy": -3.1, "thermal_enthalpy": 3.3, "minus_T_times_entropy": 44.7}, "the_same_rise_by_the_structures'_B3LYP-D4_kJ_per_mol": 79.0}, "rates": [{"celsius": 25, "barrier_by_ωB97M-V_kJ_per_mol": 116.3, "log10_of_the_rate_per_second_with_1_mol_per_L_of_etchant_with_its_parts_together": {"ωB97M-V": -7.6, "PBE0-D3(BJ)": -3.7, "r²SCAN-D4": 2.4, "LC-ωPBE-D3(BJ)": -11.4, "ωB97M-V in C-PCM": -10.2}}, {"celsius": 80, "barrier_by_ωB97M-V_kJ_per_mol": 125.4, "log10_of_the_rate_per_second_with_1_mol_per_L_of_etchant_with_its_parts_together": {"ωB97M-V": -5.7, "PBE0-D3(BJ)": -2.4, "r²SCAN-D4": 2.8, "LC-ωPBE-D3(BJ)": -8.9, "ωB97M-V in C-PCM": -7.9}}, {"celsius": 130, "barrier_by_ωB97M-V_kJ_per_mol": 133.7, "log10_of_the_rate_per_second_with_1_mol_per_L_of_etchant_with_its_parts_together": {"ωB97M-V": -4.4, "PBE0-D3(BJ)": -1.6, "r²SCAN-D4": 3.0, "LC-ωPBE-D3(BJ)": -7.2, "ωB97M-V in C-PCM": -6.3}}], "other_minima": [{"point": "intermediate 3", "what": "an adduct", "molecules": "HSO₅⁻ + Ge₂H₉O₂⁺ + 2 H₂O", "free_energy_at_25_C_kJ_per_mol": {"ωB97M-V": 8.4, "PBE0-D3(BJ)": 15.3, "r²SCAN-D4": 16.7, "LC-ωPBE-D3(BJ)": 11.5, "ωB97M-V in C-PCM": 5.0}, "energy_without_thermal_terms_by_ωB97M-V_kJ_per_mol": -48.3, "centre": "Ge2", "centre's_charge": 0.63, "centre's_neighbours": [{"atoms": "Ge2–Ge3", "group": "GeH₃, which leaves", "length_ang": 2.434, "bond_order": 0.98, "charge": 0.29}, {"atoms": "Ge2–O1", "group": "OH₂", "length_ang": 2.129, "bond_order": 0.36, "charge": -0.7, "hydrogen_bonds_accepted": 0, "angle_from_the_leaving_atom": 93}, {"atoms": "Ge2–O12", "group": "OH₂", "length_ang": 2.22, "bond_order": 0.3, "charge": -0.71, "hydrogen_bonds_accepted": 0, "angle_from_the_leaving_atom": 91}, {"atoms": "Ge2–H14", "group": "H", "length_ang": 1.526, "bond_order": 0.94, "charge": -0.08, "angle_from_the_leaving_atom": 124}, {"atoms": "Ge2–H15", "group": "H", "length_ang": 1.53, "bond_order": 0.95, "charge": -0.07, "angle_from_the_leaving_atom": 120}]}], "net_reaction": {"about": "That bond's reaction with the neutral reagent, between separate molecules in the continuum with no explicit water, each at 1 mol/L but for water, which is pure. The path's own products may differ from these, as by taking up water. Against eight measured equilibria, ωB97M-V's net reactions are 28 kJ/mol (109%) too favourable for the four in which HF replaces a borate's OH, and 6 (47%) off on average for the rest.", "smiles": "O=S(=O)(O)OO + [OH][GeH2][GeH3] >> O=S(=O)(O)O + [OH][GeH2][O][GeH3]", "free_energy_at_25_C_kJ_per_mol": {"ωB97M-V": -392.9, "PBE0-D3(BJ)": -376.2, "r²SCAN-D4": -378.9, "LC-ωPBE-D3(BJ)": -394.7, "CCSD(T)": -397.9, "ωB97M-V in C-PCM": -388.8}, "energy_without_thermal_terms_by_ωB97M-V_kJ_per_mol": -396.8}, "other_saddles_or_held_points": {"about": "These are the structures' own B3LYP-D4 energies, with no thermal terms, above the reactants' complex. None is on the paths above.", "list": [{"between": ["the reactants' complex", "intermediate 3"], "is_a_saddle": false, "energy_kJ_per_mol": 20.4, "changing_bonds_ang": ["Ge–O 3.46"]}, {"between": ["the products' complex", "a side reaction's product"], "is_a_saddle": true, "energy_kJ_per_mol": 86.2, "changing_bonds_ang": ["O–Ge 2.28", "Ge–Ge 2.58", "Ge–O 3.07", "Ge–O 2.56", "O–O 1.79"]}, {"between": ["the products' complex", "intermediate 3"], "is_a_saddle": true, "energy_kJ_per_mol": 92.8, "changing_bonds_ang": ["Ge–Ge 2.59", "Ge–O 2.38", "Ge–O 2.36", "Ge–O 2.41", "O–O 1.75"]}, {"between": ["the products' complex", "intermediate 1"], "is_a_saddle": true, "energy_kJ_per_mol": 98.7, "changing_bonds_ang": ["Ge–Ge 2.60", "Ge–O 3.18", "Ge–O 2.60", "O–O 1.79"]}, {"between": ["the reactants' complex", "the products' complex"], "is_a_saddle": true, "energy_kJ_per_mol": 113.7, "changing_bonds_ang": ["O–H 1.03", "Ge–Ge 2.62", "Ge–O 2.05", "Ge–O 2.59", "O–O 1.80", "O–H 1.53"]}]}, "starts_in_the_search": 7442, "doubts": ["Some of these results are doubtful; see the notes after them."], "series": ["Ge–GeH₃, with H or OH on the centre, in which what changes is the number of OH groups on the centre", "MH₂(OH)–M′H₃, in which what changes is the elements M and M′", "GeH₂(OH)–GeH₃ with each etchant"], "structures_ang": {"the separate cluster": ["O 1.021 1.671 0.957", "Ge -0.526 0.808 0.470", "Ge 0.019 -1.160 -0.861", "H 1.632 1.067 1.407", "H -1.287 0.465 1.771", "H -1.271 1.908 -0.305", "H 0.928 -2.103 -0.048", "H -1.270 -1.915 -1.242", "H 0.755 -0.741 -2.148"], "the reactants' complex": ["O -0.988 0.940 -1.412", "Ge -2.391 0.582 -0.171", "Ge -2.730 -1.830 -0.210", "O 0.515 -0.527 1.483", "O 1.843 -1.035 1.705", "S 2.645 -1.221 0.259", "O 1.801 -2.087 -0.551", "O 3.862 -1.829 0.748", "O 2.804 0.114 -0.300", "O 0.640 2.059 2.259", "O 0.996 2.210 -0.488", "O 0.044 -1.156 -2.447", "H -0.195 1.496 -1.026", "H -3.530 1.435 -0.753", "H -1.840 1.197 1.122", "H -3.820 -2.158 0.824", "H -1.421 -2.546 0.150", "H -3.200 -2.242 -1.614", "H 0.596 0.417 1.795", "H 1.363 2.333 2.847", "H 0.553 -0.952 -3.246", "H -0.176 2.351 2.696", "H 1.678 1.502 -0.499", "H 0.828 2.341 0.472", "H -0.576 0.103 -1.847", "H 0.701 -1.496 -1.795"], "saddle 1": ["O 1.706 -2.141 -0.704", "Ge 0.737 -0.553 -0.191", "Ge -0.341 -1.221 1.888", "O -0.404 2.000 1.181", "O -0.552 2.428 -0.186", "S -2.171 2.552 -0.603", "O -2.746 1.240 -0.383", "O -2.713 3.586 0.269", "O -2.009 2.941 -1.990", "O -0.733 4.463 2.145", "O 0.335 -4.325 -0.483", "O 2.886 -2.030 -3.004", "H 1.167 -3.004 -0.653", "H 1.911 0.428 -0.126", "H -0.155 -0.317 -1.417", "H 0.292 -0.445 3.052", "H -0.119 -2.732 2.086", "H -1.843 -0.921 1.796", "H -0.412 2.877 1.669", "H -1.567 4.500 1.636", "H 2.165 -2.094 -1.612", "H -1.001 4.530 3.075", "H -0.172 -4.248 0.343", "H -0.336 -4.426 -1.178", "H 2.353 -1.550 -3.660", "H 3.721 -1.537 -2.954"], "intermediate 1": ["O -1.931 2.939 0.924", "Ge -0.493 1.488 0.486", "Ge -1.900 -0.427 1.019", "O 1.280 0.173 -0.059", "O 0.919 -0.676 -1.161", "S 2.049 -0.521 -2.392", "O 1.449 -1.436 -3.339", "O 2.040 0.877 -2.766", "O 3.311 -0.965 -1.816", "O 3.564 -2.979 0.098", "O -4.188 2.346 -0.268", "O 1.923 -1.541 1.686", "H -2.816 2.750 0.473", "H -0.379 2.007 -0.946", "H 0.474 2.072 1.519", "H -2.593 -0.141 2.363", "H -1.056 -1.706 1.120", "H -2.965 -0.580 -0.083", "H 1.539 -0.519 0.679", "H 3.498 -2.359 -0.661", "H -2.120 3.030 1.873", "H 3.202 -3.817 -0.229", "H -4.295 2.800 -1.120", "H -4.144 1.402 -0.494", "H 2.506 -2.171 1.180", "H 1.126 -2.046 1.914"], "saddle 2": ["O -2.964 1.276 1.368", "Ge -1.125 0.266 0.566", "Ge 0.049 2.395 0.421", "O 0.508 -0.735 -0.205", "O 0.207 -2.142 -0.339", "S 0.397 -2.612 -1.929", "O 1.797 -2.354 -2.249", "O 0.054 -4.012 -1.783", "O -0.528 -1.813 -2.704", "O 3.869 -2.463 -0.432", "O -3.655 3.195 -0.370", "O 2.578 -0.778 1.041", "H -2.816 1.684 2.237", "H -2.036 -0.225 -0.558", "H -1.142 -0.550 1.861", "H -0.577 3.233 -0.709", "H 1.541 2.164 0.125", "H -0.113 3.136 1.759", "H 1.559 -0.737 0.467", "H 3.174 -2.556 -1.124", "H -3.261 2.019 0.769", "H 3.975 -3.350 -0.052", "H -4.225 3.902 -0.026", "H -2.831 3.642 -0.622", "H 3.149 -1.466 0.550", "H 2.420 -1.120 1.937"], "intermediate 2": ["O -3.072 3.149 -0.213", "Ge -1.537 1.151 -0.525", "Ge -1.067 1.453 1.843", "O -0.335 -0.300 -1.028", "O -0.600 -1.436 -0.170", "S -1.010 -2.761 -1.089", "O -1.218 -3.714 -0.018", "O -2.189 -2.392 -1.845", "O 0.153 -3.032 -1.928", "O 2.750 -2.552 -1.163", "O 2.839 0.764 1.549", "O 2.200 -0.082 -0.807", "H -3.748 2.978 0.463", "H -0.922 2.115 -1.545", "H -2.871 0.516 -0.930", "H -0.386 2.818 2.047", "H -0.139 0.336 2.355", "H -2.388 1.421 2.633", "H 1.177 -0.102 -0.887", "H 1.842 -2.859 -1.398", "H -2.592 3.926 0.116", "H 2.983 -3.028 -0.350", "H 3.125 1.692 1.533", "H 2.062 0.752 2.134", "H 2.501 -1.064 -0.901", "H 2.442 0.251 0.126"], "saddle 3": ["O -2.785 1.507 1.600", "Ge -1.459 -0.018 0.820", "Ge 0.178 1.850 0.124", "O 0.112 -0.649 -0.001", "O 0.262 -2.376 -0.396", "S 0.473 -2.492 -1.949", "O 1.730 -1.791 -2.278", "O 0.573 -3.939 -2.150", "O -0.670 -1.886 -2.625", "O 3.693 -1.632 -0.479", "O -3.369 3.177 -0.365", "O 2.225 -0.970 1.398", "H -2.403 2.000 2.345", "H -2.546 -0.377 -0.191", "H -1.459 -0.680 2.198", "H -0.411 2.310 -1.221", "H 1.682 1.588 0.012", "H -0.087 2.889 1.234", "H 1.330 -0.823 0.901", "H 3.010 -1.756 -1.197", "H -3.023 2.191 0.902", "H 4.113 -2.498 -0.355", "H -3.629 4.073 -0.100", "H -2.557 3.298 -0.885", "H 2.917 -1.289 0.636", "H 2.098 -1.708 2.020"], "the products' complex": ["O 0.963 0.956 1.626", "Ge 0.507 2.576 0.922", "Ge -4.238 -1.088 0.515", "O 0.439 2.332 -0.872", "O -0.488 -1.860 -1.184", "S -1.378 -0.922 -0.502", "O -2.791 -1.595 -0.570", "O -1.059 -0.759 0.923", "O -1.484 0.363 -1.196", "O 2.875 -0.222 0.383", "O 1.945 -2.551 -0.145", "O 2.719 1.168 -1.761", "H 0.227 0.310 1.492", "H -0.883 2.945 1.443", "H 1.685 3.503 1.189", "H -5.393 -1.731 -0.250", "H -3.948 -1.715 1.879", "H -4.235 0.442 0.510", "H -0.272 1.685 -1.093", "H 2.878 0.282 -0.516", "H 2.146 0.247 0.936", "H 2.528 -1.173 0.194", "H 1.033 -2.372 -0.480", "H 1.829 -3.096 0.649", "H 2.529 0.641 -2.553", "H 1.867 1.632 -1.538"], "intermediate 3": ["O -1.420 1.307 0.726", "Ge 0.042 0.008 1.565", "Ge 1.835 1.636 1.320", "O -2.331 -0.378 -2.569", "O -1.011 -0.817 -2.197", "S 0.113 0.362 -2.537", "O 0.039 0.601 -3.962", "O 1.304 -0.333 -2.085", "O -0.263 1.521 -1.735", "O 2.544 -2.043 -0.131", "O -3.515 -0.156 -0.129", "O 1.485 -1.528 2.264", "H -1.070 1.537 -0.170", "H -0.297 -1.048 0.516", "H -0.721 -0.089 2.888", "H 1.248 3.015 0.976", "H 2.802 1.183 0.216", "H 2.586 1.707 2.662", "H -2.770 -0.285 -1.678", "H 2.071 -1.443 -0.744", "H -2.254 0.802 0.530", "H 3.479 -1.804 -0.224", "H -4.397 0.249 -0.148", "H -3.635 -1.014 0.312", "H 1.986 -1.774 1.433", "H 2.148 -1.215 2.902"]}, "notes_on_the_results": {"doubts": ["The structures' own method gives a barrier 37 kJ/mol lower, so ωB97M-V's own saddle may lie elsewhere."]}, "run_times": ["search by a learned potential (OrbMol-v2) plus a model of solvation (26 atoms): 692 s on 32 vCPUs (Intel Xeon).", "convergence of saddles, with the descents to their ends, by B3LYP-D4 in C-PCM water, in PySCF, 12 runs (26 atoms): 245 to 3,245 s each on 16 vCPUs (AMD EPYC, Intel Xeon).", "relaxation of the lowest candidates by B3LYP-D4 in C-PCM water, in PySCF, 6 runs (26 atoms): 490 to 843 s each on 16 vCPUs (AMD EPYC).", "vibrations by B3LYP-D4 in C-PCM water, in PySCF, 8 runs (26 atoms): 583 to 859 s each on 32 vCPUs (AMD EPYC, Intel Xeon).", "def2-TZVPD single points in PySCF, in four functionals in SMD water, and in ωB97M-V also in C-PCM and a vacuum, 12 runs (26 atoms): 644 to 950 s each on 8 vCPUs (AMD EPYC, Intel Xeon).", "search by a learned potential (OrbMol-v2) plus a model of solvation, 4 runs (7 to 10 atoms): 26 to 193 s each on 4 vCPUs (AMD EPYC).", "relaxation of the lowest candidates by B3LYP-D4 in C-PCM water, in PySCF, 4 runs (7 to 10 atoms): 33 to 186 s each on 4 vCPUs (AMD EPYC).", "vibrations by B3LYP-D4 in C-PCM water, in PySCF, 4 runs (7 to 10 atoms): 86 to 152 s each on 4 vCPUs (AMD EPYC).", "search by a learned potential (OrbMol-v2) plus a model of solvation (17 atoms): 750 s on 16 vCPUs (AMD EPYC).", "relaxation of the lowest candidates by B3LYP-D4 in C-PCM water, in PySCF (17 atoms): 199 s on 8 vCPUs (AMD EPYC).", "vibrations by B3LYP-D4 in C-PCM water, in PySCF (17 atoms): 281 s on 16 vCPUs (AMD EPYC).", "def2-TZVPD single points in PySCF, in four functionals in SMD water, and in ωB97M-V also in C-PCM and a vacuum, 5 runs (7 to 17 atoms): 82 to 347 s each on 4 vCPUs (AMD EPYC)."]}